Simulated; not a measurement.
{"formula": "LiSbO3", "space_group": "Pnna", "property": "refractive index and optical absorption", "method": {"name": "r²SCAN by independent particles, moved to HSE06's gap, without excitons, local fields, phonons or spin–orbit coupling", "program": "dft", "known_error": "In our tests on 54 crystals with direct gaps over 1.2 eV, it missed the refractive index measured below the gap by 3% on average, while Abbe numbers were about a quarter too high, and absorption near the edge was often only half the measured."}, "notes": ["If p, d or f levels of Sb form a band edge, spin–orbit coupling mixes them, which can brighten a weak or forbidden transition, though not one that parity forbids, and can shrink the spread between polarisations.", "The remaining notes are on the crystal's structure and ground state.", "The gap in r²SCAN is typically 20 to 30% too narrow, by our tests."], "structure": {"cell": {"a": 5.197, "b": 4.892, "c": 8.522}, "sites": [["Li", "4c", 0.25, 0, 0.1919], ["Sb", "4c", 0.25, 0, 0.5948], ["O", "4d", 0.5915, 0.25, 0.25], ["O", "8e", 0.0752, 0.2071, 0.4192]], "relaxed_in": "r²SCAN", "starting_structure": "a measured one from the Crystallography Open Database"}, "values": {"refractive_index_at_long_wavelengths": 1.84, "electronic_permittivity": 3.39, "refractive_index_at_589_nm": 1.87, "refractive_index_at_589_nm_by_polarisation": {"along a": 1.91, "along b": 1.83, "along c": 1.87}, "birefringence_at_long_wavelengths": 0.078, "birefringence_at_589_nm": 0.081, "abbe_number": 43, "onset_of_direct_absorption_at_1_per_μm_eV": 4.87, "onset_above_band_gap_eV": 0.59, "onset_of_direct_absorption_at_10_per_μm_eV": 5.61, "direct_absorption_at_589_nm_per_μm": 0, "efficiency_of_an_ideal_solar_cell_0.5_μm_thick_by_direct_absorption_percent": 0.0}, "ground_state": {"method": "r²SCAN", "program": "dft", "energy_above_hull_meV_per_atom": 0, "magnetic_order": "none"}, "notes_on_the_results": {"notes": ["Every transition is moved up by 1.10 eV, which makes the least direct gap 4.28 eV, as in HSE06. That is also its band gap.", "The transition across r²SCAN's least direct gap, at Γ, is forbidden or nearly so: its Kane energy 2|p|²/m is under 0.01 eV. The first transition at that point whose mean Kane energy is 1 eV or more lies 0.69 eV higher.", "Direct absorption that is under 1 per μm, but can still matter in a thick piece, begins at the least direct gap of 4.28 eV.", "Some polarisation reaches 1 per μm at 4.72 eV, and at 4.98 eV all of them do, a spread of 0.26 eV. By axis, it is first reached at 4.86 eV along a, 4.72 eV along b and 4.98 eV along c.", "Up to 11 eV, the mean ε₂, smoothed, has a peak of 2.1 at 7.0 eV.", "The onsets share the error of HSE06's gap. In our tests on crystals other than halides to which it gave 4 to 6 eV, HSE06 missed 14 measured band gaps by 0.4 eV on average, nearly always too narrow, and 28 edges of absorption by as much, either way."]}, "run_times": {"this_property": ["HSE06 single point with band energies (20 atoms, 24 k-points, bands at 4 k-points): 15 s on 16 vCPUs (AMD EPYC).", "r²SCAN single point with independent-particle optics, 2 runs (20 atoms, 72 k-points): 15 s (1 k-point for the optics, 30 empty bands) and 4.3 min (52 empty bands) on 4 vCPUs (AMD EPYC).", "Together these used 22 vCPU-minutes."]}}